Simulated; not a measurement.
{"formula": "Ta2FeIr9", "space_group": "P4/mmm", "property": "relaxed structure and formation energy", "method": {"name": "r²SCAN", "program": "dft", "known_error": "On magnetic metals in our tests, it missed measured formation enthalpies by 0.08 eV per atom and volumes by 2% on average. Its competing phases and elements may have used any of our builds. Put on one zero, their energies agreed within 0.13 meV per atom in nine of ten, but about one magnetic run in fifty ended in another state."}, "notes": ["A learned potential took the relaxation's first steps, and DFT finished it. No distortion of lower symmetry was looked for, except any that an order of spins or orbitals brings, so the crystal may be unstable against one.", "The values with spin–orbit coupling rest on a further run, with no atom moved and the spins started along c. All the others leave it out.", "The hull is built from a list of measured and predicted phases of these elements, in the same method. Most of those were relaxed by a learned potential and then loosely by DFT, which in a few left the potential's cell as it was.", "In our tests the cohesive energies of 22 transition metals missed by 0.4 eV per atom on average, and a compound carries its elements' errors in proportion.", "The states at the Fermi level are averaged over about 0.1 eV.", "A label such as Ir1 counts that element's sites, in the structure's order.", "The formation energy is relative to bcc Ta, ferromagnetic bcc Fe and fcc Ir.", "Our list of phases has no other structure of this formula, so none was compared.", "r²SCAN puts the magnetic metals Cr, Fe and Co too low in energy beside many of their compounds, so one that has been made can seem unstable, most of all where that element is among its competing phases. In our tests, the formation energies of CoSb, Co₂P, Zr₂Co, HfCo₂, FeGe, FeSi and Cr₃Si lay about 0.1 to 0.2 eV per atom above measured ones, but those of Pt's alloys with Cr or Fe (CrPt₃, FePt, FePt₃ and Fe₃Pt) lay about as far below.", "r²SCAN can give a metal moments that are too large, or that the real one lacks, and can choose the wrong order."], "caution": "Some of these results are doubtful; see the notes after them.", "values": {"formation_energy_eV_per_atom": -0.525, "energy_above_hull_meV_per_atom": 14, "cohesive_energy_eV_per_atom": 7.58, "band_gap_eV": 0.0, "states_at_fermi_level_per_eV_per_atom": 0.53, "unenhanced_sommerfeld_coefficient_mJ_per_K2_per_mol_of_atoms": 1.24, "density_g_per_cm3": 20.48, "volume_Å3_per_atom": 14.51, "magnetic_order": "antiferromagnetic", "kind_of_order_is_decided_in_this_method": false, "net_moment_μB_per_formula_unit": 0.0, "formation_energy_with_spin_orbit_eV_per_atom": -0.52, "band_gap_with_spin_orbit_eV": 0.0, "states_at_fermi_level_with_spin_orbit_per_eV_per_atom": 0.58, "dimensions_of_bonding": 3, "is_polar": false, "nearest_neighbours_Å": {"Fe–Ir": 2.71, "Ir–Ir": 2.71, "Ta–Ir": 2.72}, "neighbours": {"Ta": "12 Ir (4 at 2.72, 4 at 2.74 and 4 at 2.78 Å) [cuboctahedron]", "Fe": "12 Ir (8 at 2.71 and 4 at 2.74 Å) [cuboctahedron]", "Ir1": "8 Ir at 2.71 Å and 4 Fe at 2.74 Å [cuboctahedron]", "Ir2": "8 Ir at 2.74 Å and 4 Ta at 2.78 Å [cuboctahedron]", "Ir3": "8 Ir (4 at 2.74 and 4 at 2.75 Å) and 4 Ta at 2.74 Å [cuboctahedron]", "Ir4": "2 Fe at 2.71 Å, 8 Ir (2 at 2.71, 4 at 2.74 and 2 at 2.75 Å) and 2 Ta at 2.72 Å [cuboctahedron]"}, "shortest_distances_of_other_pairs_Å": {"Ta–Fe": 3.8, "Ta–Ta": 3.88, "Fe–Fe": 3.88}, "lowest_mixture_of_other_formulas": [{"formula": "TaIr3", "space_group": "Pm-3m", "share_of_atoms": 0.667, "formation_energy_eV_per_atom": -0.751, "structure_is_from": "the Materials Project"}, {"formula": "FeIr7", "space_group": "Fm-3m", "share_of_atoms": 0.222, "formation_energy_eV_per_atom": -0.071, "structure_is_from": "Alexandria"}, {"formula": "FeIr", "space_group": "Pm-3m", "share_of_atoms": 0.111, "formation_energy_eV_per_atom": -0.2, "structure_is_by_analogy": true}], "energy_above_that_mixture_meV_per_atom": 14}, "structure": {"cell": {"a": 3.879, "c": 11.577}, "sites": [["Ta", "2g", 0, 0, 0.3285], ["Fe", "1a", 0, 0, 0], ["Ir", "1c", 0.5, 0.5, 0], ["Ir", "2e", 0, 0.5, 0.5], ["Ir", "2h", 0.5, 0.5, 0.3325], ["Ir", "4i", 0, 0.5, 0.1639]], "relaxed_in": "r²SCAN", "before_relaxation": {"source": "a calculated one from the Alexandria database", "space_group": "P4/mmm", "cell": {"a": 3.903, "c": 11.671}, "sites": [["Ta", "2g", 0, 0, 0.3288], ["Fe", "1a", 0, 0, 0], ["Ir", "1c", 0.5, 0.5, 0], ["Ir", "2e", 0, 0.5, 0.5], ["Ir", "2h", 0.5, 0.5, 0.3322], ["Ir", "4i", 0, 0.5, 0.1632]]}}, "notes_on_the_results": {"notes": ["The magnetic order is undecided, since the lowest states are too close to rank with confidence."]}, "run_times": {"relaxation_and_ground_state": ["The learned potential PET-OMat, first guess at the structure, which DFT may not use (12 atoms): 10 s on 4 vCPUs (AMD EPYC).", "r²SCAN single point, 6 runs (12 atoms): from 9 s (243 k-points, light settings) to 17 s (243 k-points, spin-polarised, light settings) on 4 vCPUs (AMD EPYC), summing to 79 s.", "r²SCAN single point, 8 runs (spin-polarised): from 12 s (24 atoms, 100 k-points, light settings) to 48 s (24 atoms, 324 k-points) on 16 vCPUs (AMD EPYC), summing to 2.8 min.", "r²SCAN relaxation (12 atoms, 256 k-points, spin-polarised, 5 steps): 16 s on 16 vCPUs (AMD EPYC).", "r²SCAN single point with band energies (24 atoms, 324 k-points, bands at 77 k-points, spin-polarised): 65 s on 16 vCPUs (AMD EPYC).", "r²SCAN single point with density of states (24 atoms, 98 k-points, 784-point k-mesh for the density of states, spin-polarised): 39 s on 16 vCPUs (AMD EPYC).", "r²SCAN+SOC single point with density of states (24 atoms, 98 k-points, 784-point k-mesh for the density of states): 2.6 min on 16 vCPUs (AMD EPYC).", "Together these used 2.1 vCPU-hours."]}}